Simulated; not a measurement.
{"title": "On MgF₂(110), TiCl₄ hands one Cl to one Mg atom, and leaves with one of the surface's halogen atoms", "sort": "barrier of a ligand exchange", "process": "A model of a step in thermal atomic layer etching. Materials and reagents are varied systematically, so this pair needn't be a known or workable etch.", "equation": "F* + TiCl₄ → Cl* + TiFCl₃", "notation": "A star marks what is bound to the surface. Each gas is the one written molecule, though some would condense or form dimers, as those of Al and Ga do strongly.", "surface": "MgF₂(110). The reacting atom is one of the top Mg atoms, chosen for its low coordination. It starts with 5 F as neighbours, of which no F is terminal. Only paths that hand the ligand to that atom were searched.", "series": [{"series": "On fluorides and fluorinated surfaces, TiCl₄ hands one Cl to a metal atom, and leaves with one of the surface's halogen atoms", "what_changes": "the surface", "here": "MgF₂(110)"}, {"series": "On the (110) face of a rutile difluoride, TiCl₄ hands one Cl to a metal atom, and leaves with one of the surface's halogen atoms", "what_changes": "the compound", "here": "MgF₂"}, {"series": "On MgF₂(110), a reagent hands one Cl to one Mg atom, and leaves with one of the surface's halogen atoms", "what_changes": "the reagent", "here": "TiCl₄"}, {"series": "On MgF₂(110), MCl₄ hands one Cl to one Mg atom, and leaves with one of the surface's halogen atoms", "what_changes": "the central atom M", "here": "Ti"}, {"series": "On MgF₂(110), TiCl₄ hands one Cl after another to one Mg atom", "what_changes": "the number that the atom has already", "here": 0}, {"series": "On MgF₂(110), TiL₄ hands one L to one Mg atom, and leaves with one of the surface's halogen atoms", "what_changes": "the ligand L", "here": "Cl"}], "method": {"slab": "The slab was cut from the crystal, at r²SCAN+rVV10's lattice, as a stoichiometric and nonpolar one whose ending the learned potential PET-MAD chose. Both its sides were relaxed in r²SCAN+rVV10 before its lowest atoms were held. For this record DFT relaxed all but the 40 held atoms of the slab's 144 (Mg₄₈F₉₆), in a periodic cell of 13.02 by 13.78 Å at 62° (1.58 nm²) that is 25 Å high.", "dft": "Plane-wave PAW DFT, with a cutoff of 570 eV (around which the plane waves fade out), the Γ point alone, Gaussian smearing of 0.02 eV and a dipole correction. Each gas is one molecule in a box, at the same cutoff. Structures were converged on r²SCAN+rVV10's own forces, to 0.03 eV/Å unless a doubt says otherwise, by our optimiser, in which a learned potential only chooses the next point. Each energy is then a single point with a search for lower electronic states, magnetic ones included. The values in HSE06-D3(BJ), rev-vdW-DF2, RPBE and ωB97M-V are such single points on r²SCAN+rVV10's structures, and not those methods' own minima or saddles. RPBE has no dispersion term, so can put a state that dispersion binds, as it does a large adsorbed molecule, far too high.", "search": "Paths were searched with the potential PET-MAD (PET-MAD-S 1.6, learned from r²SCAN without spin), with D3(BJ) added. From 64 choices of reacting atoms it relaxed 160 poses with the bonds half made, tried to climb from 32 of them to saddles, and drove the bonds from 20 other starts, and found 24 paths, repeats included. The choices were of these sorts: Ti goes to a bridging F that isn't bonded to that Mg atom; Ti goes to a bridging F of the same Mg atom. 4 of the lowest paths were then tried in DFT. The record gives one that runs downhill from the gas if there is one, and otherwise the lowest, preferring those without side reactions. A lower path, or another reaction altogether, may exist. Any barrier between the gas and the path's start wasn't searched for in DFT. Where a path's products lie above its saddle, it was ranked mostly by their energy in the potential. The potential also searched for deeper bound states, from about 30 starts in which the ligand had already passed. In r²SCAN+rVV10, none had a rise to the products over 0.1 eV above the path's largest.", "warnings": "The optimiser's points go through the program's interface for dynamics, which can warn of a trajectory's energy whenever the search jumps to an unrelated structure. A real change of electronic state at a given structure shows against its single point, and is then listed as a doubt."}, "known_errors": ["This sort missed our check against the temperatures at which chlorosilanes begin to exchange Cl for F on fluoride powders, which tests only an order. Over 14 cases, the path's highest point over the free reagent in r²SCAN+rVV10 put 16 of 22 like pairs (73%) in the measured order, where the mark was 75% and chance gives 50%. No other reagent or sort of surface was tested. Si(CH₃)₄, which doesn't react, lay above SiCl₄ on 5 of the 5 fluorides that have both values, where the mark was 5 of 6. No single step's measured barrier was found.", "A search with twice the effort and another seed led DFT to a highest saddle or a product over 0.1 eV lower in 8 of 28 repeated cases (by up to 1.19 eV), and to another sort of outcome in 3. On bare oxides alone, it found a lower one in 4 of 7. A finer k-mesh changed 14 cases' energies by 0.003 eV on average (0.4% of their mean size), and by at most 0.01.", "Molecules and crystals passed our check of the changes between like cases, against measured or tabulated enthalpies, which include the vibrations that these energies lack. r²SCAN+rVV10's mean errors, with their shares of the enthalpies' mean size, were 0.17 eV (5%) for 19 sublimations of halides, 0.10 eV (9%) for 13 gaseous dimers and adducts, 0.31 eV (33%) for 9 gas reactions that each exchange two to four F for Cl (half of it from InF₃ alone) and 0.33 eV (35%) for 4 reactions that form gaseous acetylacetonates. In the first two groups its values mostly lie above the enthalpies. On r²SCAN+rVV10's structures the four shares were 4, 8, 50 and 52% in HSE06-D3(BJ); 11, 10, 39 and 46% in rev-vdW-DF2; 43, 42, 41 and 53% in RPBE; 4, 5, 35 and 24% in ωB97M-V.", "Energies are electronic ones, extrapolated to no smearing, with no zero-point, thermal or entropy terms and no spin–orbit coupling. They hold for this slab and coverage, and the slab's size wasn't varied for this case."], "doubts": ["Some of these results are doubtful; see the notes after them."], "reacting_bonds": {"site_and_mechanism": "Ti goes to a bridging F that isn't bonded to that Mg atom", "bonds_to_form": ["Cl147–Mg47", "Ti145–F133"], "bonds_to_break": ["Ti145–Cl147"], "bonds_free_to_break_or_stay": ["F133–Mg34", "F133–Mg36"]}, "outcome": "No saddle was found on this path. The atoms were dragged into the product's bonding, and fell out of it when they were let go. So as far as it was followed, the step needs only the rise to the products apart. The rest of the way to the gas wasn't calculated.", "values": [{"quantity": "rise with no saddle", "definition": "The energy of the products apart less that of the adsorbed complex. r²SCAN+rVV10 found no saddle on the way. The other methods didn't test for one.", "eV": {"r²SCAN+rVV10": 1.61, "HSE06-D3(BJ)": 1.57, "rev-vdW-DF2": 1.29, "RPBE": 0.11, "ωB97M-V": 1.54}, "agreement": "The slab's 4 methods with dispersion span 0.32 eV, or 20% of r²SCAN+rVV10's value."}, {"quantity": "largest rise", "definition": "Each method's own largest rise from one state to a later one, between the reactants and the products, among the states that it calculated. In r²SCAN+rVV10 it's from the adsorbed complex to the products apart.", "eV": {"r²SCAN+rVV10": 1.61, "HSE06-D3(BJ)": 1.57, "rev-vdW-DF2": 1.29, "RPBE": 0.28, "ωB97M-V": 1.54}, "agreement": "The slab's 4 methods with dispersion span 0.32 eV, or 20% of r²SCAN+rVV10's value."}, {"quantity": "adsorption energy", "definition": "The energy of the adsorbed complex less that of the reactants apart. It's negative where the gas binds. That state is a chemically bound adduct, with Ti145–F129 formed. Only places near the reacting sites were searched.", "eV": {"r²SCAN+rVV10": -1.47, "HSE06-D3(BJ)": -1.49, "rev-vdW-DF2": -1.08, "RPBE": 0.17, "ωB97M-V": -1.46}, "agreement": "The slab's 4 methods with dispersion agree on the sign, and span 0.41 eV, or 28% of r²SCAN+rVV10's value. RPBE, without dispersion, has the opposite sign to r²SCAN+rVV10."}, {"quantity": "reaction energy", "definition": "The energy of the products apart less that of the reactants apart. It's negative where the step releases energy. The surface after was relaxed from this path's end, and may not be in its lowest form.", "eV": {"r²SCAN+rVV10": 0.14, "HSE06-D3(BJ)": 0.08, "rev-vdW-DF2": 0.21, "RPBE": 0.28, "ωB97M-V": 0.08}, "agreement": "The slab's 4 methods with dispersion agree on the sign, and span 0.13 eV, or 93% of r²SCAN+rVV10's value. RPBE, without dispersion, has the same sign as r²SCAN+rVV10."}], "notes": ["Once the gas had left, the ligand moved to another atom, from Mg47 to Mg34 and Mg36.", "DFT also converged a saddle of a proposed path, at -0.97 eV from the reactants apart, which isn't on the path that is given."], "states": {"about": "All of these are r²SCAN+rVV10's, unless a key names another method. An atom's number is its place in the cell, and a bonded neighbour is any atom within about 1.3 times the sum of the covalent radii, which at a saddle can be a mere contact. Energies count from the surface before the step, with any arriving gas far away. A slab's gap and edges are those of the whole thin slab at its k-points, surface states and underside included, so they aren't the material's own. Where a molecule has no bound empty level, its LUMO is a state of its box. The dipole is the whole cell's, and is positive where its positive end is on top.", "in_order": [{"state": "the surface before the step", "is": "a minimum", "lengths_Å": {"F133–Mg34": 1.9, "F133–Mg36": 1.9}, "bonded_neighbours_Å": {"Mg34": "F132 1.90, F133 1.90, F118 2.03, F117 2.03, F116 2.08, F119 2.08", "Mg36": "F134 1.90, F133 1.90, F120 2.03, F121 2.03, F119 2.08, F122 2.08", "Mg47": "F111 1.91, F96 1.96, F128 1.96, F121 1.96, F118 1.96", "F133": "Mg34 1.90, Mg36 1.90"}, "bader_charges_e": {"Mg34": 1.79, "Mg36": 1.79, "Mg47": 1.8, "F133": -0.89}, "gap_eV": {"r²SCAN+rVV10": 6.8, "HSE06-D3(BJ)": 8.13}, "band_edges_from_the_vacuum_eV": {"r²SCAN+rVV10": {"highest_filled": -9.2, "lowest_empty": -2.39}, "HSE06-D3(BJ)": {"highest_filled": -10.34, "lowest_empty": -2.21}}, "dipole_e_Å": 0.0}, {"state": "the arriving gas", "is": "a molecule of TiCl₄", "lengths_Å": {"Ti145–Cl147": 2.17}, "bonded_neighbours_Å": {"Ti145": "Cl146 2.17, Cl149 2.17, Cl148 2.17, Cl147 2.17", "Cl147": "Ti145 2.17"}, "bader_charges_e": {"Ti145": 2.03, "Cl147": -0.51}, "homo_lumo_gap_eV": {"r²SCAN+rVV10": 4.07, "HSE06-D3(BJ)": 5.11}}, {"state": "the adsorbed complex", "is": "a minimum off the path, the lowest that was found with the gas whole, which may lie at another site", "energy_eV": -1.47, "lengths_Å": {"Ti145–Cl147": 2.44, "Ti145–F129": 2.08, "Ti145–F130": 2.08}, "bonded_neighbours_Å": {"F129": "Mg22 2.00, Mg20 2.07, Ti145 2.08", "F130": "Mg22 2.00, Mg24 2.07, Ti145 2.08", "Ti145": "F129 2.08, F130 2.08, Cl146 2.18, Cl148 2.18, Cl149 2.37, Cl147 2.44", "Cl147": "Ti145 2.44, Mg43 2.91, Mg42 2.92"}, "bader_charges_e": {"F129": -0.85, "F130": -0.85, "Ti145": 2.18, "Cl147": -0.69, "sum over the atoms from the gas": -0.09}, "gap_eV": {"r²SCAN+rVV10": 3.28, "HSE06-D3(BJ)": 4.35}, "dipole_e_Å": -0.22, "other_bonds_since_the_reactants": "Mg42–Cl147, Mg43–Cl147, F129–Ti145 and F130–Ti145 formed"}, {"state": "the path's start", "is": "a minimum", "energy_eV": -1.28, "lengths_Å": {"Cl147–Mg47": 2.72, "Ti145–F133": 1.95, "Ti145–Cl147": 2.37, "F133–Mg34": 2.03, "F133–Mg36": 2.03}, "other_bonds_since_the_reactants": "Mg42–Cl149 formed"}, {"state": "the path's end", "is": "no minimum, but the point to which the atoms were dragged", "energy_eV": -0.87, "lengths_Å": {"Cl147–Mg47": 2.43, "Ti145–F133": 1.9, "Ti145–Cl147": 2.97, "F133–Mg34": 2.08, "F133–Mg36": 2.08}, "other_bonds_since_the_reactants": "Mg42–Cl149 formed"}, {"state": "the surface after the step", "is": "a minimum", "lengths_Å": {"Cl147–Mg47": 3.77}, "bonded_neighbours_Å": {"Mg34": "F132 1.89, F118 2.02, F117 2.02, F116 2.05, F119 2.06, Cl147 2.39", "Mg36": "F134 1.89, F121 2.02, F120 2.02, F122 2.05, F119 2.06, Cl147 2.39", "Mg47": "F111 1.92, F96 1.96, F128 1.96, F118 1.97, F121 1.97", "Cl147": "Mg34 2.39, Mg36 2.39"}, "bader_charges_e": {"Mg34": 1.78, "Mg36": 1.78, "Mg47": 1.8, "Cl147": -0.84}, "gap_eV": {"r²SCAN+rVV10": 5.31, "HSE06-D3(BJ)": 6.14}, "band_edges_from_the_vacuum_eV": {"r²SCAN+rVV10": {"highest_filled": -7.89, "lowest_empty": -2.58}, "HSE06-D3(BJ)": {"highest_filled": -8.53, "lowest_empty": -2.39}}, "dipole_e_Å": -0.18, "other_bonds_since_the_reactants": "Mg34–Cl147 and Mg36–Cl147 formed"}, {"state": "the leaving gas", "is": "a molecule of TiCl₃F", "lengths_Å": {"Ti145–F133": 1.74}, "bonded_neighbours_Å": {"F133": "Ti145 1.74", "Ti145": "F133 1.74, Cl148 2.18, Cl146 2.18, Cl149 2.18"}, "bader_charges_e": {"F133": -0.59, "Ti145": 2.13}, "homo_lumo_gap_eV": {"r²SCAN+rVV10": 4.17, "HSE06-D3(BJ)": 5.21}}]}, "structures": {"about": "Positions in Å of the reacting groups and the atoms that hold them, with the vacuum along +z. The minima and saddles are r²SCAN+rVV10's. The slab is periodic in its plane, so two bonded atoms may be printed a cell apart.", "the path's start": "Mg34 6.51 1.44 13.68; Mg36 6.51 4.63 13.66; Mg42 9.72 3.04 13.87; Mg47 3.30 3.04 13.87; F96 2.05 4.56 13.96; F111 3.24 3.03 11.87; F116 6.51 -0.09 12.45; F117 8.49 1.49 13.75; F118 4.53 1.49 13.75; F119 6.51 3.03 12.45; F120 8.49 4.59 13.73; F121 4.54 4.59 13.72; F122 6.51 6.17 12.45; F128 2.05 1.51 13.96; F132 6.51 0.08 15.00; F133 6.51 3.04 14.93; F134 6.51 5.98 15.00; Ti145 6.51 3.07 16.87; Cl146 6.51 1.30 18.10; Cl147 4.17 3.09 16.45; Cl148 6.51 4.78 18.19; Cl149 8.84 3.10 16.45", "the surface after the step": "Mg34 6.52 1.45 13.93; Mg36 6.52 4.62 13.93; Mg42 9.76 3.04 13.73; Mg47 3.28 3.04 13.73; F96 2.04 4.55 13.92; F111 3.25 3.04 11.81; F116 6.53 -0.02 12.51; F117 8.54 1.51 13.87; F118 4.50 1.50 13.85; F119 6.52 3.04 12.61; F120 8.53 4.57 13.87; F121 4.50 4.57 13.85; F122 6.53 6.10 12.51; F128 2.04 1.52 13.92; F132 6.52 -0.07 15.06; F134 6.52 6.14 15.06; Cl147 6.48 3.04 15.72"}, "notes_on_the_results": {"doubts": ["The path was followed only to where the leaving halogen is still bonded to the surface, so a saddle may follow, and the rise may be larger."]}, "run_times": ["search for a molecule's low forms with the learned potential OrbMol-v2, 2 runs (5 atoms): 14 to 16 s each on 8 vCPUs (AMD EPYC).", "search for the step's paths with the learned potential PET-MAD and D3(BJ) (149 atoms): 4,345 s on 16 vCPUs (Intel Xeon).", "r²SCAN+rVV10 relaxation, with the learned potential PET-MAD choosing the steps, 10 runs (144 to 149 atoms): 34 to 324 s each on 16 vCPUs (AMD EPYC, Intel Xeon).", "r²SCAN+rVV10 single point, with a search for lower electronic states, 12 runs (144 to 149 atoms): 54 to 265 s each on 16 vCPUs (AMD EPYC, Intel Xeon).", "r²SCAN+rVV10 relaxation of a molecule in the DFT code, with the learned potential PET-MAD choosing the steps, 3 runs (5 atoms): 20 to 216 s each on 8 vCPUs (AMD EPYC, Intel Xeon).", "r²SCAN+rVV10 single point of a molecule in the DFT code, with a search for lower electronic states, 5 runs (5 atoms): 28 to 44 s each on 8 vCPUs (AMD EPYC).", "r²SCAN+rVV10 search for saddles and their ends in the DFT code, with the learned potential PET-MAD choosing the steps (149 atoms): 1,452 s on 16 vCPUs (Intel Xeon).", "rev-vdW-DF2 single point of a molecule in the DFT code, with a search for lower electronic states, 4 runs (5 atoms): 15 to 97 s each on 8 vCPUs (AMD EPYC, Intel Xeon).", "RPBE single point of a molecule in the DFT code, with a search for lower electronic states, 4 runs (5 atoms): 8 to 26 s each on 8 vCPUs (AMD EPYC).", "HSE06-D3(BJ) single point of a molecule in the DFT code, with a search for lower electronic states, 2 runs (5 atoms): 21 to 25 s each on 8 vCPUs (AMD EPYC, AMD EPYC 9755).", "ωB97M-V single point of a molecule in the DFT code, with a search for lower electronic states, 2 runs (5 atoms): 53 to 94 s each on 8 vCPUs (AMD EPYC).", "rev-vdW-DF2 single point, with a search for lower electronic states, 3 runs (144 atoms): 40 to 191 s each on 16 vCPUs (AMD EPYC, Intel Xeon).", "RPBE single point, with a search for lower electronic states, 3 runs (144 atoms): 31 to 46 s each on 16 vCPUs (AMD EPYC, Intel Xeon).", "HSE06-D3(BJ) single point, with a search for lower electronic states, 2 runs (144 atoms): 271 to 401 s each on 16 vCPUs (AMD EPYC, Intel Xeon).", "ωB97M-V single point, with a search for lower electronic states, 2 runs (144 atoms): 1,090 to 1,179 s each on 16 vCPUs (AMD EPYC, Intel Xeon).", "rev-vdW-DF2 single points on 2 structures in the DFT code, with a search for lower electronic states (149 atoms): 85 s on 16 vCPUs (AMD EPYC).", "RPBE single points on 2 structures in the DFT code, with a search for lower electronic states (149 atoms): 267 s on 16 vCPUs (Intel Xeon).", "HSE06-D3(BJ) single points on 2 structures in the DFT code, with a search for lower electronic states (149 atoms): 870 s on 16 vCPUs (AMD EPYC).", "ωB97M-V single points on 2 structures in the DFT code, with a search for lower electronic states (149 atoms): 3,753 s on 16 vCPUs (Intel Xeon).", "r²SCAN+rVV10 force constants by finite differences in the DFT code, 3 runs (144 to 149 atoms): 325 to 531 s each on 16 vCPUs (AMD EPYC, Intel Xeon).", "r²SCAN+rVV10 force constants by finite differences in the DFT code, 2 runs (5 atoms): 52 to 220 s each on 8 vCPUs (AMD EPYC 9755, Intel Xeon).", "search for bound states with the learned potential PET-MAD and D3(BJ) (149 atoms): 203 s on 16 vCPUs (Intel Xeon).", "HSE06-D3(BJ) single point, with a search for lower electronic states (144 atoms): 17 s on one H100.", "ωB97M-V single point, with a search for lower electronic states (144 atoms): 32 s on one H200.", "search for low forms with the learned potential PET-MAD and D3(BJ) (144 atoms): 1,220 s on 16 vCPUs (AMD EPYC).", "r²SCAN+rVV10 relaxation of a molecule in the DFT code, with the learned potential OrbMol-v2 choosing the steps, 2 runs (5 atoms): 15 to 17 s each on 16 vCPUs (AMD EPYC).", "HSE06-D3(BJ) single point of a molecule in the DFT code, with a search for lower electronic states (5 atoms): 10 s on one H100.", "ωB97M-V single point of a molecule in the DFT code, with a search for lower electronic states, 2 runs (5 atoms): 13 to 16 s each on one H200.", "HSE06-D3(BJ) single point of a molecule in the DFT code, with a search for lower electronic states (5 atoms): 14 s on one H200."]}